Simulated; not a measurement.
{"material": "amorphous Al₆₆La₃₄ oxide", "nominal_atomic_percent": {"Al": 26.4, "La": 13.6, "O": 60.0}, "how_its_cells_were_made": "The learned potential PET-MAD-S 1.6 cooled 6 melts of about 100 atoms (starting temperature 3300 to 3900 K) at 73 to 86 K/ps, with its pressure corrected to DFT's, to 45% of their starting temperature, and then to 300 K in a few ps. VASP, in r²SCAN+rVV10 without spin, then relaxed each glass's atoms and volume at 0 K. Springs kept the hot anions from pairing. So fast a quench leaves more disorder than a real glass has, and the composition may really crystallise or unmix.", "cell": "Number 3 of 6. One cell's values scatter about the glass's.", "atoms_in_the_cell": {"Al": 26, "La": 14, "O": 60}, "structure": {"method": "A learned potential's quench, last relaxed in r²SCAN+rVV10 by our DFT code.", "cubic_cell_side_angstrom": 10.92, "positions_angstrom": {"Al": [[9.7, 8.28, 0.75], [7.92, 0.21, 8.44], [10.69, 3.06, 1.75], [3.77, 10.37, 10.63], [6.45, 0.69, 6.15], [1.35, 0.97, 6.16], [1.75, 8.54, 7.59], [6.35, 3.81, 8.83], [4.95, 10.28, 2.17], [5.1, 5.47, 3.95], [10.18, 8.85, 8.65], [1.58, 5.16, 7.81], [1.3, 0.45, 9.11], [10.51, 10.49, 2.19], [3.92, 7.65, 1.86], [9.66, 0.74, 10.82], [7.81, 0.53, 3.71], [7.45, 4.04, 1.77], [0.92, 7.58, 2.94], [5.48, 5.47, 0.19], [2.24, 1.17, 3.26], [6.42, 1.52, 10.77], [4.95, 9.52, 7.72], [7.66, 7.55, 7.15], [9.66, 5.7, 2.46], [9.98, 2.54, 4.62]], "La": [[9.9, 2.75, 7.9], [10.26, 6.23, 5.71], [5.11, 2.35, 2.97], [10.04, 9.86, 5.57], [8.78, 5.8, 9.66], [7.39, 8.23, 3.56], [3.18, 9.37, 4.76], [4.5, 6.2, 7.34], [3.97, 2.55, 6.72], [7.28, 4.16, 5.5], [2.13, 4.49, 3.73], [2.91, 3.01, 10.7], [1.25, 6.32, 10.7], [6.42, 8.57, 10.25]], "O": [[3.88, 6.28, 3.07], [10.59, 1.36, 5.8], [3.79, 0.25, 3.2], [3.73, 9.37, 1.14], [2.58, 0.66, 10.31], [6.48, 10.23, 8.53], [0.28, 5.94, 3.3], [5.69, 4.03, 7.22], [8.4, 8.02, 8.72], [5.97, 7.97, 7.54], [4.85, 10.91, 6.59], [9.65, 3.87, 5.73], [2.93, 4.24, 8.48], [5.83, 2.05, 5.22], [2.09, 6.82, 8.35], [1.32, 8.05, 4.54], [7.18, 5.33, 0.65], [6.39, 4.45, 3.17], [9.15, 10.41, 3.32], [7.64, 1.48, 7.27], [5.07, 8.66, 3.03], [5.52, 2.45, 9.57], [10.92, 8.08, 7.18], [6.42, 0.17, 2.74], [8.2, 5.86, 7.13], [5.9, 6.34, 5.22], [8.51, 8.13, 5.72], [1.09, 9.65, 8.84], [10.01, 10.07, 0.46], [1.52, 5.05, 6.07], [9.44, 10.37, 8.04], [8.01, 0.85, 10.15], [4.4, 4.26, 0.8], [0.0, 4.88, 8.6], [9.21, 4.05, 1.99], [10.18, 1.42, 1.43], [5.85, 5.48, 9.36], [7.44, 10.55, 5.2], [8.1, 3.69, 9.03], [1.47, 10.16, 6.22], [9.96, 6.42, 0.92], [1.03, 10.87, 3.13], [0.29, 2.92, 3.44], [2.41, 1.71, 4.99], [0.89, 4.02, 0.76], [10.52, 7.85, 10.08], [10.57, 8.59, 2.31], [3.47, 8.53, 6.92], [2.1, 7.38, 1.65], [7.94, 8.33, 1.05], [2.79, 2.51, 2.29], [10.79, 1.36, 9.64], [8.59, 6.23, 3.72], [8.37, 2.16, 4.03], [4.21, 9.36, 9.32], [4.88, 7.07, 0.49], [1.75, 1.54, 7.75], [5.25, 0.27, 0.43], [6.84, 2.51, 1.23], [4.2, 4.14, 4.74]]}}, "density": {"method": "The volume that VASP's r²SCAN+rVV10 gave after the learned potential's quench.", "known_error": "It was 4% from the measured density (root mean square) in 45 oxide glasses and dense films.", "g_per_cm3": 4.6}, "thermal_conductivity": {"method": "Calculated by the harmonic theory of Allen and Feldman, in r²SCAN+rVV10 without spin, by our plane-wave PAW DFT code. That relaxed the cell's atoms again at its volume, to 0.003 eV/Å, and found its force constants by perturbation theory, at 500 eV and Γ. They were interpolated to 4×4×4 wavevectors, with the long-ranged forces of the Born charges. A mode's diffusivity sums its couplings to the others by the heat flux, and we gave that sum's delta function a Gaussian's standard deviation of 1.2 meV, which is four spacings of the lower half of the modes. The modes have Bose–Einstein statistics, and the structure is frozen at every temperature. Anharmonicity, the long free paths of sound waves, any electrons' heat and a film's interfaces are left out.", "known_error": "It usually reads low, and it failed its check on films. For about 55 bulk oxide glasses at room temperature, it gave a median 0.8 of the measured value, and 0.65 to 1.1 for eight in ten. About a quarter of those were measured as diffusivities, which we multiplied by our own heat capacities. For 19 oxide and nitride films the median was 0.8 too, but that range was 0.5 to 1.6, and it predicted the changes between one laboratory's films no better than assuming none. In–Zn and In–Ga–Zn oxides read 0.45 to 0.75, and no oxide of Hf or Zr could be checked. Other temperatures are nearly unchecked, and the cold values can be much lower still, as Si₃N₄'s was at 100 K.", "at_300_k_w_per_m_k": 0.933, "along_x_y_and_z_at_300_k_w_per_m_k": [0.961, 0.907, 0.93], "by_temperature_w_per_m_k": {"100 K": 0.426, "150 K": 0.62, "200 K": 0.76, "250 K": 0.861, "300 K": 0.933, "400 K": 1.02, "500 K": 1.08, "600 K": 1.11}}, "dielectric_response": {"method": "Perturbation theory in r²SCAN+rVV10 by our DFT code, on a shifted 2×2×2 mesh, with the ions' part from the harmonic modes at Γ. One soft mode can dominate that part in a cell.", "known_error": "These weren't themselves checked against measurements. In 356 oxide cells both constants were a median 2% above those of a method in VASP, whose static constant erred by about 25% against measured oxides. That one was 1.6 to 1.8 times too high for five of nine films with much La or Zr, and only 0.4 to 0.6 of the four highest measured constants, those of Nb₂O₅, SrTa₂O₆, LaLuO₃ and a bismuth borate.", "electronic_dielectric_constant": 3.41, "static_dielectric_constant": 17.6, "mean_born_charges_e": {"Al": 2.71, "La": 3.98, "O": -2.1}}, "run_times": ["r²SCAN+rVV10 relaxation, perturbation theory with a field and Allen–Feldman sums in our DFT code (100 atoms): 461 s on 16 vCPUs (AMD EPYC)."]}